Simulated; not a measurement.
{"property": "capture of carriers at a defect's level", "host": "β-Ga₂O₃", "formula": "Ga2O3", "space_group": "C2/m", "defect": "C on a site of O next to a vacancy of O", "symbol": "C_O–v_O", "level": "(-1/-2)", "lies_on": "site 2 of O's 3 kinds (4 Ga at a mean 2.01 Å in the crystal) and site 3 of O's 3 kinds (3 Ga at a mean 1.87 Å in the crystal)", "method": "Every value is calculated by DFT, and not measured, in our plane-wave PAW DFT code. Each is under its method's name: the screened hybrid HSE06; DD-r²SCAN, which is r²SCAN with a share of 1/ε∞ = 0.265 of unscreened exact exchange; the middle-range hybrid HISS; or plain r²SCAN, whose gap is too narrow. The cell has 170 sites, on r²SCAN's lattice, with one mean-value k-point and smooth cutoffs centred on 510 eV (HSE06 and HISS) and 540 eV (DD-r²SCAN and r²SCAN). Each charge's start came from a search of many sites, shapes and spins in r²SCAN and HSE06, on an earlier build. HSE06 relaxed those starts. To find two states that a downhill path joins, one charge's structure is then given the other charge and relaxed. Each method relaxed both states at those spins, and followed each along the line through the minima, with closed shells kept unpolarised. Lower electronic states were searched for at both minima's structures, and not at the other points. The points take a looser SCF tolerance than the default, which moved a test's energy by under 0.2 meV. Where the carrier leaves its orbital on the defect, the difference of the two curves is extended as a straight line. Levels have Kumagai and Oba's correction (Phys. Rev. B 89, 195205), and count from that method's own band edges. The ions beyond the cell are added, as a second vibration that a point charge displaces, to the relaxation energies, Huang–Rhys factors, light, barriers and cross-sections. Cross-sections follow Alkauskas, Yan and Van de Walle (Phys. Rev. B 90, 075202), on each method's anharmonic curves. All take HSE06's electron–phonon coupling with the bands within 26 meV of the edge, uncorrected for the cell's charge, and a point charge's Sommerfeld factor at HSE06's harmonic mean mass. That analysis is by our own code. There is no spin–orbit coupling, dispersion term, vibrational entropy or narrowing of the gap by vibrations.", "lab_check": {"result": "This kind missed most of the marks that were set before it was compared with measurements. Only its levels passed. The figures are HSE06's, mostly for Si, Ge and GaN, and no gate oxide or silicon nitride was checked.", "levels": "Passed in HSE06 and DD-r²SCAN, and missed in the other two. 55 of 57 were found, and missed by 0.13 eV on average (10% of the gap), and by up to 0.67. DD-r²SCAN's missed by 0.13, HISS's by 0.18 and r²SCAN's by 0.28. Differences within a host missed by 0.14 eV, which is 90% of their mean size, though those over 0.2 eV had the right sign in 93% of pairs. The only three in oxides (Ga₂O₃ and ZnO) were all about 0.4 eV too shallow (34 to 71% of their depth). HSE06's gaps of GaN and AlN are 8% too narrow, and the other hybrids' 5 to 16% too wide. Oxides' gaps may be further off.", "relaxation_energies": "Missed. 20 were too large by 0.17 eV on average (53% of the measured mean), as an offset and not a factor, and the other hybrids' were larger still. In GaN about 0.07 eV of that comes from how the measured ones are defined. Changes within a host were good to 28%, and those over 0.1 eV had the right sign in 96% of pairs. Ten phonon energies were 37% too low, largely as they leave out the ions beyond the cell.", "light": "Missed. All 16 energies were too low, by 0.45 eV on average (17%; DD-r²SCAN's missed by 12% and HISS's by 11%) and by up to 1.3 in ZnO, though changes over 0.2 eV within a host all had the right sign. Ten widths in GaN were within 11% on average, but their order was unreliable.", "cross_sections": "Missed badly. 30 of 44 got a value. The 16 that release under three times their relaxation energy were off by a median factor of 10, and by up to 10⁵. The other 14 were off by a median factor of about 6,000, and by up to 10¹⁰ or more, nearly all too low, as were all 7 at attractive centres.", "barriers": "Missed. The cross-sections' own had a value for only 11, which missed by 0.02 eV on average, or as much as their size. Of the 16 classical barriers on the curves, 8 were under 0.1 eV, and the rest were 0.12 to 2.3 eV. So a high barrier or a small cross-section here doesn't show that the real capture is slow."}, "known_error": "A random sample, of 69 levels of 25 defects, was repeated in HSE06 in a cell about twice as large, at one k-point. In gaps over 2 eV the levels moved by 0.3% of the gap on average, the relaxation energies by 1.5% of their mean and the barriers by 5% of theirs. In narrower gaps those were 1.3%, 7% and 27%, the last mostly in a few cases. Cross-sections typically moved under twofold, but at worst by over 10⁵ (in Ge). By the later, fuller set of those repeats, about one in nine distances between the minima, and one in seven Huang–Rhys factors, moved by 10% or more. Searching 26 crossings in all coordinates changed their barriers by about 20% of their mean, and lowered 5 by over 0.1 eV. In a small cell, VASP's HSE06 repeated 172 sums of the two relaxation energies to 0.3% of their mean in the wider gaps, and to 0.5% in the narrower. In one more it ended in another electronic state, and was 55% higher. A barrier that rests on an extended curve is rough. Searching 61 defects again, with three times the random moves, found a lower state at 7 of their 183 stable charges (4%).", "definitions": "Q is the mass-weighted distance along the straight line from the higher charge's minimum (x = 0) to the lower's (x = 1). A charge's relaxation energy is its energy at the other's structure above its own minimum. Its phonon energy is from the cell's curvature along Q about that minimum, and its Huang–Rhys factor counts the phonons in its relaxation. A barrier on the curves is the least classical energy at which the two states meet, with the carrier at its band's edge. Tunnelling or a crossing off the line can make a real activation energy far lower, and a repulsive centre's field adds to it. Marcus's is (released − λ)²/4λ, for the mean relaxation energy λ, where the two are within twofold. A capture is inverted if it releases more than the final charge's relaxation energy. Light's energies are vertical ones, between the level and that band's edge. They're given where they lie in the gap and both charges keep the carrier on the defect, and don't show that it glows. A width is at half height, for a Gaussian. It takes one vibration along the line for all those in the cell, and so is narrower than they would give wherever soft and stiff ones both take part. A cross-section is for direct capture by many phonons alone, into one final structure, and is the coefficient over √(3kT/m), with the density-of-states mass. It leaves out capture through excited or hydrogen-like states, other vibrations, Auger capture and light, so a real one can be far larger. The carrier is taken to be in its band, though many oxides trap holes by themselves. A host's atom between the sites, with an empty site beside it, has sometimes just swung aside by about 1 Å, with its bonds whole. A small v is a vacancy.", "notes_with_values_in_HSE06_unless_they_name_another_method": ["In this host HSE06 traps a hole with no defect, about 0.24 eV from its band's edge. So a defect binds one only by as much as its level is deeper than that.", "Some of these results are doubtful; see the notes after them."], "band_gap_eV": {"HSE06": 4.21, "DD-r²SCAN": 5.54, "HISS": 5.39, "r²SCAN": 3.02}, "level_above_valence_band_eV": {"HSE06": 3.1, "DD-r²SCAN": 3.92, "HISS": 3.79, "r²SCAN": 2.33}, "distance_between_the_minima_u½Å": {"HSE06": 2.37, "DD-r²SCAN": 2.43, "HISS": 2.48, "r²SCAN": 2.34}, "longest_move_of_an_atom_Å": {"HSE06": 0.15, "DD-r²SCAN": 0.17, "HISS": 0.17, "r²SCAN": 0.13}, "part_of_each_relaxation_energy_from_ions_beyond_the_cell_eV": 0.3, "states": [{"charge": -1, "net_spin_μB": 1, "structure_in_HSE06": "A 3-fold site of O is empty, 2.81 Å from the C. Of the host's other atoms, these have drawn together: Ga–Ga from 3.04 to 2.50 Å.", "relaxation_energy_eV": {"HSE06": 1.07, "DD-r²SCAN": 1.17, "HISS": 1.22, "r²SCAN": 0.96}, "phonon_energy_meV": {"HSE06": 33, "DD-r²SCAN": 34, "HISS": 34, "r²SCAN": 32}, "Huang_Rhys_factor": {"HSE06": 27.0, "DD-r²SCAN": 29.0, "HISS": 31.0, "r²SCAN": 25.0}}, {"charge": -2, "net_spin_μB": 0, "structure_in_HSE06": "One C lies on a 4-fold site of O, with 4 Ga at 1.88 to 1.96 Å. A 3-fold site of O is empty, 2.84 Å from the C. Of the host's other atoms, these have drawn together: Ga–Ga from 3.04 to 2.50 Å.", "relaxation_energy_eV": {"HSE06": 1.2, "DD-r²SCAN": 1.34, "HISS": 1.42, "r²SCAN": 1.08}, "phonon_energy_meV": {"HSE06": 40, "DD-r²SCAN": 43, "HISS": 44, "r²SCAN": 37}, "Huang_Rhys_factor": {"HSE06": 26.0, "DD-r²SCAN": 28.0, "HISS": 29.0, "r²SCAN": 25.0}}], "electron_capture": {"reaction": "C_O–v_O(-1) + e⁻ → C_O–v_O(-2)", "centre": "repulsive", "energy_released_eV": {"HSE06": 1.11, "DD-r²SCAN": 1.62, "HISS": 1.6, "r²SCAN": 0.69}, "barrier_on_the_curves_eV": {"HSE06": 0.0, "DD-r²SCAN": 0.01, "HISS": 0.01, "r²SCAN": 0.03}, "Marcus's_barrier_eV": {"HSE06": 0.0, "DD-r²SCAN": 0.03, "HISS": 0.02, "r²SCAN": 0.03}, "emitted_light_eV": {"DD-r²SCAN": 0.28, "HISS": 0.18}, "absorbed_light_that_frees_the_carrier_eV": {"HSE06": 2.18, "DD-r²SCAN": 2.79, "HISS": 2.83, "r²SCAN": 1.65}, "doubts_on_the_cross_section": "The coupling was taken at a minimum beyond the stretch over which the curves follow one orbital, so it may be another orbital's.", "direct_multiphonon_cross_section_at_300_K_cm²": {"HSE06": 4.8e-18, "DD-r²SCAN": 3.9e-18, "HISS": 4.9e-18, "r²SCAN": 1.4e-18}, "its_range_among_the_hybrids_in_decades": 0.1, "in_HSE06": {"coupling_eV_per_u½Å": 0.0055, "coupling_taken_at": "C_O–v_O(-2)", "Sommerfeld_factor_at_300_K": 0.029, "coefficient_at_300_K_cm³_per_s": 1.1e-10, "cross_section_cm²": {"150 K": 2.1e-18, "450 K": 6.3e-18}, "its_activation_energy_near_300_K_eV": 0.02}}, "hole_capture": {"reaction": "C_O–v_O(-2) + h⁺ → C_O–v_O(-1)", "centre": "attractive", "energy_released_eV": {"HSE06": 3.1, "DD-r²SCAN": 3.92, "HISS": 3.79, "r²SCAN": 2.33}, "barrier_rests_on_an_extended_curve_in": "HSE06, HISS and r²SCAN", "barrier_on_the_curves_eV": {"DD-r²SCAN": "not found, as too few points count"}, "Marcus's_barrier_eV": {"HSE06": 0.85, "DD-r²SCAN": 1.41, "HISS": 1.15, "r²SCAN": 0.42}, "emitted_light_eV": {"HSE06": 2.03, "DD-r²SCAN": 2.75, "HISS": 2.56, "r²SCAN": 1.37}, "its_width_at_0_K_eV": {"DD-r²SCAN": 0.51, "HISS": 0.52}, "absorbed_light_that_frees_the_carrier_eV": {"DD-r²SCAN": 5.26, "HISS": 5.21}, "doubts_on_the_cross_section": "An attractive centre often captures much faster through its hydrogen-like states.", "direct_multiphonon_cross_section_at_300_K_cm²": {"HSE06": 2.4e-22, "HISS": "under 1e-24", "r²SCAN": 5.6e-18}, "in_HSE06": {"coupling_eV_per_u½Å": 0.015, "coupling_taken_at": "C_O–v_O(-1)", "Sommerfeld_factor_at_300_K": 56.0, "coefficient_at_300_K_cm³_per_s": 1.5e-15, "cross_section_cm²": {"150 K": 3.9e-23, "450 K": 2.9e-21}, "its_activation_energy_near_300_K_eV": 0.13}}, "agreement_between_methods": {"the_level_lies": {"in the gap's upper half": "HSE06, DD-r²SCAN, HISS and r²SCAN"}, "the_lower_barrier_on_the_curves_is": {"the electron's": "HSE06, HISS and r²SCAN"}, "the_electron's_capture_is": {"not inverted": "HSE06 and r²SCAN", "inverted": "DD-r²SCAN and HISS"}, "the_hole's_capture_is": {"inverted": "HSE06, DD-r²SCAN, HISS and r²SCAN"}, "range_of_λ_among_the_hybrids_as_percent_of_its_mean": 15}, "atoms_in_HSE06": {"orbital_that_takes_the_carrier": "By Löwdin's projections at x = 0.5 and one k-point, which can make like atoms differ, it has 54% on C1 (mostly p), 10% on Ga6 (mostly p) and 5% on O3 (mostly p), and 2% on the half of the atoms that is furthest from the defect.", "bonds_and_near_distances_that_change_most_Å_from_-1_to_-2": ["Ga6–C1 2.229 → 1.961", "Ga6–O4 2.138 → 2.243", "Ga6–O2 2.002 → 2.102", "O2–Ga5 2.202 → 2.295", "O1–Ga5 2.303 → 2.386", "O2–Ga7 2.041 → 1.968", "Ga1–Ga4 3.305 → 3.348", "Ga2–Ga4 3.383 → 3.422"], "shortest_distances_between_a_vacancy's_neighbours_Å": ["Ga–Ga 2.50 → 2.50 (3.04 in the perfect crystal)", "Ga–Ga 3.30 → 3.35 (3.33 in the perfect crystal)", "Ga–Ga 3.38 → 3.42 (3.33 in the perfect crystal)"], "columns": "atom | place at x = 0, in Å from the defect's middle | move to x = 1, in Å | moments at x = 0 and 1, in μB | Bader charges likewise", "nearest_atoms": ["C1 | 0.88 -0.68 0.87 | 0.03 -0.12 -0.08 | 0.55 0.00 | -1.34 -1.62", "Ga1 | -1.78 -0.57 -1.12 | -0.02 -0.02 -0.02 | 0.00 0.00 | 1.36 1.38", "Ga2 | -1.82 1.94 -1.13 | 0.00 -0.02 -0.01 | 0.00 0.00 | 1.36 1.33", "Ga3 | -0.52 -0.82 2.16 | 0.07 -0.01 -0.07 | 0.04 0.00 | 1.78 1.74", "Ga4 | 1.25 0.62 -0.55 | 0.03 -0.04 0.02 | 0.03 0.00 | 1.77 1.72", "Ga5 | 2.71 -0.88 1.62 | -0.07 0.02 0.04 | 0.04 0.00 | 1.88 1.82", "Ga6 | 1.08 -2.35 -0.60 | -0.07 0.09 0.08 | 0.10 0.00 | 1.96 1.85", "O1 | 3.05 0.82 0.11 | 0.02 0.07 -0.02 | 0.02 0.00 | -1.36 -1.37", "O2 | 2.95 -2.46 0.11 | 0.05 -0.07 0.02 | 0.02 0.00 | -1.35 -1.36", "O3 | -0.86 -2.21 -0.87 | -0.09 -0.02 -0.09 | 0.05 0.00 | -1.32 -1.34", "O4 | 0.86 -3.88 0.87 | 0.00 -0.10 0.04 | 0.02 0.00 | -1.34 -1.35", "Ga7 | 2.76 -3.90 1.54 | 0.00 0.01 -0.01 | 0.00 0.00 | 2.05 2.06"]}, "curves_in_HSE06": {"columns": "x | Q in u½Å | the cell's energy in eV above its own minimum, of C_O–v_O(-1) | of C_O–v_O(-2). Brackets mark a point that the curve leaves out, as one charge's electrons are changing their state there or before it, and a dash one that wasn't obtained.", "points": ["-1.92 | -4.56 | 2.592 | (5.303)", "-1.40 | -3.31 | 1.393 | (4.057)", "-0.91 | -2.14 | 0.593 | 2.849", "-0.43 | -1.02 | 0.135 | 1.734", "0.00 | 0.00 | 0.000 | 0.907", "0.25 | 0.59 | 0.048 | 0.530", "0.50 | 1.18 | 0.193 | 0.245", "0.75 | 1.78 | 0.438 | 0.064", "1.00 | 2.37 | (0.771) | 0.000", "1.37 | 3.26 | (1.243) | 0.160", "1.72 | 4.06 | – | 0.626", "2.04 | 4.84 | – | 1.431", "2.36 | 5.60 | – | 2.639"]}, "host_crystal": {"primitive_cell_Å": ["0.0000 3.0398 0.0000", "-1.3888 0.0000 5.6410", "6.1283 -1.5199 0.0022"], "supercell_matrix": [[-2, -2, -1], [-4, 1, 0], [1, -1, -2]], "nearest_image_Å": 12.6, "means_over_directions_in_r²SCAN": {"optical_permittivity": 3.78, "static_permittivity": 11.0, "mean_longitudinal_optical_phonon_meV": 80}, "masses_of_one_band_and_valley_in_HSE06": {"electron": {"density_of_states": 0.27, "harmonic_mean": 0.27}, "hole": {"density_of_states": 3.7, "harmonic_mean": 3.6}}}, "notes_on_the_results": {"notes_with_values_in_HSE06_unless_they_name_another_method": ["This C_O–v_O(-1) lies 0.49 eV above the lowest that was found at that charge, which lies on site 1 of O's 3 kinds (3 Ga at a mean 1.91 Å in the crystal) and site 2 of O's 3 kinds (4 Ga at a mean 2.01 Å in the crystal). The level between the two charges' lowest states, which needs a change of site, is at 3.58 eV from the valence band's edge.", "C_O–v_O(-1) is never the lowest charge (a negative U), by at least 0.15 eV: 0 and -2 are equal at 3.73 eV from the valence band's edge, though their lowest states and its own aren't all on one kind of site.", "In HSE06 and r²SCAN the carrier changes its orbital on the defect between the minima. The curves keep to one orbital, so barriers beyond that change are less sure."]}, "run_times": ["HSE06 relaxation and search for lower electronic states in our DFT code, 4 runs (169 atoms): 23 to 57 s each on one H100.", "HSE06 in our DFT code: both charges' relaxations, the points of both curves, and the searches for lower electronic states (169 atoms): 208 s on one H100.", "HSE06 relaxation of the perfect supercell, and band edges in the primitive cell, in our DFT code (170 atoms): 19 s on one H200.", "HSE06 electron–phonon couplings with the band edges in our DFT code (169 atoms): 162 s on one H100.", "DD-r²SCAN in our DFT code: both charges' relaxations, the points of both curves, and the searches for lower electronic states (169 atoms): 263 s on one H100.", "DD-r²SCAN relaxation of the perfect supercell, and band edges in the primitive cell, in our DFT code (170 atoms): 17 s on one H200.", "HISS in our DFT code: both charges' relaxations, the points of both curves, and the searches for lower electronic states (169 atoms): 240 s on one H100.", "HISS relaxation of the perfect supercell, and band edges in the primitive cell, in our DFT code (170 atoms): 51 s on one H200.", "r²SCAN in our DFT code: both charges' relaxations, the points of both curves, and the searches for lower electronic states (169 atoms): 970 s on 32 vCPUs (AMD EPYC 9755).", "r²SCAN relaxation of the perfect supercell, and band edges in the primitive cell, in our DFT code (170 atoms): 20 s on 32 vCPUs (AMD EPYC)."]}